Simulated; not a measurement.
{"formula": "Hf5Ru4Zn", "space_group": "P4/mmm", "property": "Mössbauer parameters", "of": {"nucleus": "99Ru"}, "method": {"name": "r²SCAN", "program": "dft", "known_error": "In our tests its isomer shifts missed 11 measured ones by 0.06 mm/s on average, of a range of 1.9."}, "notes": ["The parameters are for atoms at rest. Velocities are for the γ ray of 89.4 keV. The coupling is eQVzz, for the excited level's tabulated quadrupole moment Q of +231 mb (Stone, IAEA, INDC(NDS)-0833, 2021). A site's number counts its element's sites in the structure's order.", "The isomer shift is against Ru metal, from the density at the nucleus by a straight line that is fitted to the measured shifts of 11 sites. Four of those are complex ions, which we calculated in salts of our own choice. We haven't compared this nucleus's calculated couplings with measured ones.", "Spin–orbit coupling is left out, which can move the gradients at and beside Hf. In our tests it moved some heavy elements' by next to nothing, and Bi's in Bi₂Se₃ by over half."], "caution": "Some of these results are doubtful; see the notes after them.", "values": {"sites": {"Ru1": {"isomer_shift_mm_per_s": -0.09, "quadrupole_coupling_mm_per_s": -0.01}, "Ru2": {"isomer_shift_mm_per_s": -0.04, "quadrupole_coupling_mm_per_s": -0.02, "Vzz_1e21_V_per_m2": -0.29, "asymmetry": 0, "Vzz_axis": "along c"}}, "mean_isomer_shift_mm_per_s": -0.07}, "structure": {"cell": {"a": 3.233, "c": 16.283}, "sites": [["Hf", "1a", 0, 0, 0], ["Hf", "2g", 0, 0, 0.1983], ["Hf", "2g", 0, 0, 0.3965], ["Ru", "2h", 0.5, 0.5, 0.0992], ["Ru", "2h", 0.5, 0.5, 0.2984], ["Zn", "1d", 0.5, 0.5, 0.5]], "relaxed_in": "r²SCAN", "starting_structure": "a calculated one from the Alexandria database"}, "ground_state": {"method": "r²SCAN", "program": "dft", "energy_above_hull_meV_per_atom": 8, "magnetic_order": "none"}, "notes_on_the_results": {"notes": ["At Ru1, a coarser mesh of k-points changes the quadrupole coupling by 0.01 mm/s.", "So its gradient, in 10²¹ V/m², isn't given as a value: Vzz = −0.096 along c and η = 0.", "By Löwdin's projections, Ru1's d orbitals hold 7.42 electrons, and dxy + dx²−y² − (dxz + dyz)/2 − dz² is −0.01, with z along the axis of Vzz; Ru2's d orbitals hold 7.40 electrons, and dxy + dx²−y² − (dxz + dyz)/2 − dz² is 0.00, with z along the axis of Vzz. These counts move charge from anions to cations, so they compare only between sites with like neighbours, and to about 0.03 electron. A positive imbalance makes Vzz more positive, but uneven p orbitals, which aren't counted, often outweigh it."]}, "run_times": {"this_property": ["r²SCAN single point with electric field gradients, 2 runs (10 atoms): 16 s (1,176 k-points) and 22 s (2,352 k-points) on 16 vCPUs (AMD EPYC).", "r²SCAN single point (10 atoms, 484 k-points): 24 s on 4 vCPUs (AMD EPYC).", "Together these used 12 vCPU-minutes."]}}